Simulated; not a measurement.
{"formula": "Lu4Ir7Ge6", "space_group": "Im-3m", "property": "optical response and colour of a metal", "method": {"name": "r²SCAN", "program": "dft", "known_error": "In our tests on 21 metals, its reflectance near 633 nm missed the measured one by 4 percentage points in the median, but by 19 to 28 in copper, TiN and AuAl₂, and in an earlier test by 38 in VN."}, "notes": ["The spectrum is that of independent particles, without local fields or spin–orbit coupling. The free electrons' damping isn't calculated, but taken as 0.1 eV. The transitions between bands are smeared by 0.1 eV, and their lifetimes, which would smooth peaks and dips, are left out.", "A reflectance is a flat surface's at normal incidence, and the colour is that of its mirror reflection in daylight. They and ε are means over polarisations. The film is free-standing and has that mean ε, and the sunlight is AM1.5G. The sphere is far smaller than the wavelength, and a value for a range is a mean over photon energy. The dip is the lowest clear local minimum from 390 to 750 nm, and its place is only rough.", "The lowest plasmon is taken as the first energy at which ε₁ rises through zero with an ε₂ under 2, or under 5 if that zero is sharp. The strongest peak of energy loss can lie far higher. Over 8 eV ε₁ often grazes zero, so the plasmon can be many eV wide, and another zero could have counted. Its energy hasn't been tested against measurement."], "structure": {"cell": {"a": 8.272}, "sites": [["Lu", "8c", 0.25, 0.25, 0.25], ["Ir", "2a", 0, 0, 0], ["Ir", "12d", 0.25, 0, 0.5], ["Ge", "12e", 0.3166, 0, 0]], "relaxed_in": "r²SCAN", "starting_structure": "a calculated one from the Open Quantum Materials Database"}, "values": {"unscreened_plasma_energy_of_free_electrons_eV": 2.66, "lowest_plasmon_eV": 17.89, "interband_onset_eV": null, "reflectance_percent": {"450 nm": 52, "550 nm": 48, "633 nm": 47, "650 nm": 46}, "permittivity_at_633_nm": {"ε1": 20, "ε2": 16}, "dip_in_reflectance": {"wavelength_nm": 400, "reflectance_percent": 48}, "interband_ε2": {"0.5 eV": 16, "0.75 eV": 9.8, "1 eV": 9.8, "1.25 eV": 10, "1.5 eV": 12, "2 eV": 16, "3 eV": 19, "5 eV": 11}, "colour_CIELAB": {"L*": 75, "a*": 0, "b*": -3, "C*": 3}, "sunlight_absorbed_by_an_opaque_piece_percent": 54, "daylight_through_a_10_nm_film_percent": 21, "absorption_of_a_small_sphere_in_water_um2_per_um3": {"400 to 700 nm": 7.5, "700 to 1350 nm": 3.0}, "mean_interband_ε2_from_800_to_2500_nm": 11}, "ground_state": {"method": "r²SCAN", "program": "dft", "energy_above_hull_meV_per_atom": 0, "magnetic_order": "none"}, "notes_on_the_results": {"notes": ["The mean ε₁ first rises through zero at 0.62 eV, but with an ε₂ of 14 that is too damped to count as a plasmon. The lowest zero that is sharp, or has little loss, is the plasmon at 17.89 eV.", "Up to 8 eV, the mean ε₂ of the transitions between bands has local peaks of 26 at 2.6 eV and 13 at 5.5 eV. It is already over 1 at 0.3 eV, the lowest energy that is looked at, so no onset is given. A clear window, in which it stays under 1 just above the plasmon, is looked for only where the plasmon lies under 5 eV.", "Between 0.5 and 5 eV, a small sphere of it in water absorbs with its most prominent peak at 0.66 eV, where its cross-section for each volume is 4.4 μm² per μm³ and ε is 2.2 + 14i. By 5 eV that cross-section has risen further, to 40. The sphere's plasmon needs ε₁ near −3.5 and a small ε₂."]}, "run_times": {"this_property": ["r²SCAN single point with independent-particle optics (17 atoms, 6×6×6 k-mesh, 293 bands, k·p interpolation between the k-points): 2.4 min on 4 vCPUs (AMD EPYC)."]}}